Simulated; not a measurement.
{"formula": "ZnMnP2O7", "space_group": "P2_1/c", "property": "lattice thermal conductivity", "of": {"temperature_K": 300}, "method": {"name": "the phonons' Boltzmann equation with three-phonon, four-phonon and isotope scattering but none by spins, and wave-like tunnelling between branches, on forces from r²SCAN+U", "program": "The DFT code, phono3py 4.13 and FourPhonon 1.3, with our own scripts for the force constants", "known_error": "In our test of r²SCAN near 300 K on 44 crystals that are bonded in three dimensions, it lay typically 13% above single crystals' measured values and 50% above polycrystals', and one in ten was off by a factor of 2. None of those was a metal or a magnet, or held hydrogen."}, "notes": ["The crystal is taken as perfectly ordered, and any mixing of its elements on one kind of site, as in a solid solution, would usually lower the conductivity, and greatly if their masses differ widely.", "The conductivity is a mean over directions, for the perfect lattice as it is at 0 K, whether or not that survives to this temperature.", "The force constants were fitted to the forces in 70 randomly displaced supercells, with Born charges found by perturbation theory with PBEsol+U, on the crystal as relaxed in that, with a U of 3.9 eV on Mn.", "The forces are those of the antiferromagnetic state that was calculated, at 0 K. Heat that the spins carry is left out, and so is their scattering of phonons. That scattering would lower the lattice's part, above all where the spins are disordered. In our test at 300 K, MnF₂, MnO and MnTe, and NiO and Fe₂O₃ with a U, came out at 0.7 to 1.4 times their measured conductivities, but Cr₂O₃ at 3.4 times.", "The strongest bonds set the cubic forces' share, which says little of a loosely held atom.", "The carriers' medians are weighted by the heat that each mode carries, and that of the free path needn't be the product of the other two. These medians follow whichever modes still carry the heat, so more scattering can raise them.", "Branches are counted from the lowest at each wavevector.", "The phonons' mesh has 125 wavevectors, and a listed mode's share of the heat is that of all its equivalent wavevectors together. The modes nearest Γ also stand for the longer waves that the mesh misses, so their shares, and those of the lowest frequencies, depend on the mesh.", "Tunnelling between branches is in the conductivity, and is left out of the shares of the heat and of the medians.", "An element's sites are numbered in the order in which the structure lists them.", "The heat capacity and the diffusivity too are the vibrations' alone.", "Wavevectors q are in the reciprocal axes of the conventional cell.", "The remaining notes are on the crystal's structure and ground state.", "In our tests on oxides of divalent Mn or Ni, the gap in r²SCAN with a U was mostly too narrow, by up to 1.8 eV.", "r²SCAN+U can choose the wrong magnetic order, or give one to a crystal that really has none."], "values": {"conductivity_W_per_m_K": 3.0, "conductivity_by_axis_W_per_m_K": {"a": 3.3, "b": 2.9, "c": 3.2}, "principal_conductivities_W_per_m_K": [2.4, 2.9, 3.6], "isotopically_pure_conductivity_W_per_m_K": 3.0, "conductivity_in_100_nm_grains_W_per_m_K": 2.3, "conductivity_by_axis_within_one_100_nm_grain_W_per_m_K": {"a": 2.5, "b": 2.3, "c": 2.3}, "frequency_below_which_heat_is_carried_in_100_nm_grains_cm-1": {"50%": 69, "90%": 205}, "percent_of_heat_by_the_lowest_three_branches_in_100_nm_grains": 60, "lattice_thermal_diffusivity_mm2_per_s": 1.2, "isochoric_heat_capacity_MJ_per_m3_K": 2.42, "heat_carriers": {"median_free_path_nm": 27, "median_speed_km_per_s": 3.3, "median_lifetime_ps": 6.7, "percent_of_heat_capacity_that_carries_half_the_heat": 0.49}, "frequency_below_which_heat_is_carried_cm-1": {"50%": 57, "90%": 168}, "percent_of_heat_by_frequency_cm-1": {"0 to 50": 41, "50 to 100": 39, "100 to 150": 9, "150 to 200": 4, "200 to 250": 2, "250 to 300": 1, "over 300": 4}, "percent_of_heat_by_branch": {"1": 32, "2": 27, "3": 10, "4": 5, "5": 1, "6": 2, "7 to 132": 23}, "modes_that_carry_the_most_heat": [{"branch": 2, "at": "q = (0, 0, 1/5)", "equivalent_wavevectors": 2, "frequency_cm-1": 30, "speed_km_per_s": 4.3, "lifetime_ps": 32, "percent_of_heat": 5.5}, {"branch": 1, "at": "q = (1/5, 0, −1/5)", "equivalent_wavevectors": 2, "frequency_cm-1": 33, "speed_km_per_s": 3.1, "lifetime_ps": 42, "percent_of_heat": 4.5}, {"branch": 2, "at": "q = (1/5, 1/5, −1/5)", "equivalent_wavevectors": 4, "frequency_cm-1": 48, "speed_km_per_s": 3.5, "lifetime_ps": 19, "percent_of_heat": 4.1}, {"branch": 1, "at": "q = (1/5, 1/5, 0)", "equivalent_wavevectors": 4, "frequency_cm-1": 46, "speed_km_per_s": 3.3, "lifetime_ps": 20, "percent_of_heat": 4.0}, {"branch": 3, "at": "q = (0, 1/5, 0)", "equivalent_wavevectors": 2, "frequency_cm-1": 57, "speed_km_per_s": 6.7, "lifetime_ps": 9.0, "percent_of_heat": 3.7}, {"branch": 1, "at": "q = (0, 0, 1/5)", "equivalent_wavevectors": 2, "frequency_cm-1": 27, "speed_km_per_s": 3.5, "lifetime_ps": 31, "percent_of_heat": 3.5}, {"branch": 1, "at": "q = (1/5, 1/5, −1/5)", "equivalent_wavevectors": 4, "frequency_cm-1": 39, "speed_km_per_s": 2.9, "lifetime_ps": 21, "percent_of_heat": 3.2}, {"branch": 4, "at": "q = (1/5, 0, −1/5)", "equivalent_wavevectors": 2, "frequency_cm-1": 78, "speed_km_per_s": 7.0, "lifetime_ps": 5.3, "percent_of_heat": 2.9}], "heat_capacity_weighted_anharmonic_linewidth_percent_of_frequency": 2.7, "cubic_forces_at_classical_thermal_displacements_percent_of_harmonic": 13, "four_phonon_percent_of_heat_carrying_phonons_scattering": 14, "tunnelling_percent_of_conductivity": 20}, "structure": {"cell": {"a": 7.05, "b": 8.489, "c": 9.085, "beta": 112.68}, "sites": [["Zn", "4e", 0.1975, 0.0603, 0.3154], ["Mn", "4e", 0.2637, 0.068, 0.8946], ["P", "4e", 0.0315, 0.7199, 0.9682], ["P", "4e", 0.4356, 0.7362, 0.2549], ["O", "4e", 0.0115, 0.0887, 0.6547], ["O", "4e", 0.0445, 0.6182, 0.3985], ["O", "4e", 0.1235, 0.2248, 0.4519], ["O", "4e", 0.2494, 0.6728, 0.0983], ["O", "4e", 0.3817, 0.24, 0.296], ["O", "4e", 0.3809, 0.6047, 0.7987], ["O", "4e", 0.466, 0.61, 0.3813]], "relaxed_in": "r²SCAN+U (U = 1.7 eV on Mn)", "starting_structure": "a calculated one from the Materials Project"}, "ground_state": {"method": "r²SCAN+U", "program": "dft", "energy_above_hull_meV_per_atom": 0, "magnetic_order": "antiferromagnetic"}, "notes_on_the_results": {"notes": ["The direction of the lowest principal value lies 31° from the normal to a and b.", "The conductivity would be 15% higher without four-phonon scattering, and unchanged in the relaxation-time approximation.", "Our own correction for the longest sound waves, which phono3py's mesh samples poorly, gives 17% of the conductivity.", "The grains' walls are taken to scatter every phonon. The conductivity in grains includes 0.59 W/(m K) of tunnelling, which was calculated again with the walls' scattering added to the modes' widths. The values by axis within one grain include tunnelling.", "Tunnelling isn't calculated again for the mean values without four-phonon scattering and with one isotope of each element, but is held at 0.59 W/(m K).", "By the fitted force constants, the lowest optical mode at Γ is 66 cm⁻¹, with 50% of its kinetic energy on O (24% on O6 and 15% on O4), 21% on Zn, 15% on P (12% on P2) and 14% on Mn; and the lowest mode of the waves that double the cell, at q = (0, 1/2, 0), is 56 cm⁻¹, with 41% of its kinetic energy on O (11% on O6), 20% on P (11% on P2), 20% on Mn and 19% on Zn. A mode can be low because its atoms are heavy, so these shares needn't show which atom is held most loosely.", "A separate calculation of its harmonic spectrum, by frozen waves, found no imaginary mode at its own wavevectors."]}, "run_times": {"this_property": ["Drawing of randomly displaced supercells: 10 s on 4 vCPUs (AMD EPYC).", "r²SCAN+U single point, 74 runs (spin-polarised): from 12 s (132 atoms, 2 k-points) to 4.0 min (220 atoms, 4 k-points) on 16 vCPUs, summing to 74 min.", "PBEsol+U single point, 2 runs (44 atoms, spin-polarised): 17 s (72 k-points) and 23 s (24 k-points) on 16 vCPUs.", "PBEsol+U relaxation (44 atoms, 24 k-points, spin-polarised, 6 steps): 16 s on 16 vCPUs (AMD EPYC).", "PBEsol+U single point with band energies, 2 runs (44 atoms, 72 k-points, spin-polarised): 84 s (bands at 33 k-points) and 1.9 min (bands at 107 k-points) on 16 vCPUs (Intel Xeon).", "PBEsol+U DFPT permittivity and Born charges with their ground state (44 atoms, 24 k-points, further k-points of its own for the field's response, spin-polarised): 4.6 min on 16 vCPUs (Intel Xeon).", "phono3py and FourPhonon, phonon Boltzmann transport with three-phonon scattering and randomly sampled four-phonon processes, after a fit of force constants to given forces (44 atoms, 125 three-phonon q-points): 18 min on 16 vCPUs (Intel Xeon).", "Together these used 27 vCPU-hours."]}}